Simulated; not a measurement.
{"formula": "KPrF4", "space_group": "Pnma", "property": "Bader charges", "method": {"name": "r²SCAN, with Bader's analysis of the density", "program": "our DFT code", "known_error": "In our tests on ten compounds of lanthanides with 4f in the core, our DFT code's charge on the lanthanide was 0.03 to 0.08 e higher than VASP's, and no other element's differed by more."}, "notes": ["A Bader charge is not an oxidation state: in a salt it's usually smaller, and in an alloy it also counts how the atoms share the space.", "Our own script averages the atoms' charges, and gives any maximum of the density on a bond between two like atoms of a non-metal or metalloid to those atoms.", "The remaining notes are on the crystal's structure and ground state.", "Pr is calculated as trivalent, with its 4f electrons held in the core, so their moment and levels are left out. Its PAW file is pslibrary's, regenerated with an added f projector that was set by agreement with VASP.", "Pr's filled 4f level can really lie above the anions' bands, and narrow the gap greatly.", "The gap in r²SCAN is usually too narrow, unless a real 4f level lies inside it."], "caution": "The crystal's structure or ground state is in some doubt; see the notes after the results.", "values": {"mean_charges_e": {"K": 0.89, "Pr": 2.42, "F": -0.83}, "mean_basin_volumes_Å3": {"K": 18.5, "Pr": 16.0, "F": 14.4}}, "structure": {"cell": {"a": 6.257, "b": 3.78, "c": 15.594}, "sites": [["K", "4c", 0.2213, 0.25, 0.203], ["Pr", "4c", 0.2517, 0.25, 0.9386], ["F", "4c", 0.0053, 0.25, 0.0593], ["F", "4c", 0.0886, 0.25, 0.8045], ["F", "4c", 0.1014, 0.25, 0.3646], ["F", "4c", 0.1373, 0.25, 0.5365]], "relaxed_in": "r²SCAN", "starting_structure": "a measured one from the Crystallography Open Database"}, "ground_state": {"method": "r²SCAN", "program": "our DFT code", "energy_above_hull_meV_per_atom": 0, "magnetic_order_without_4f_moments": "none"}, "notes_on_the_results": {"notes": ["The remaining notes are on the crystal's structure and ground state.", "Learned potentials relaxed some other structures of this formula and put them higher, and DFT didn't calculate them, so one may still be lower."]}, "run_times": {"this_property": ["Our DFT code, r²SCAN single point with Bader charges (24 atoms, 100 k-points): 41 s on 4 vCPUs (AMD EPYC)."]}}